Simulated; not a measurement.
{"formula": "LaScS3", "space_group": "Pnma", "property": "lattice thermal conductivity", "of": {"temperature_K": 600}, "method": {"name": "the phonons' Boltzmann equation with three-phonon, four-phonon and isotope scattering, and wave-like tunnelling between branches, on forces from r²SCAN", "program": "The DFT code, phono3py 4.13 and FourPhonon 1.3, with our own scripts for the force constants", "known_error": "In our test of r²SCAN near 300 K on 7 crystals with such strongly damped phonons, it was typically a factor of 1.4 from the measured value, and mostly too low."}, "notes": ["The crystal is taken as perfectly ordered, and any mixing of its elements on one kind of site, as in a solid solution, would usually lower the conductivity, and greatly if their masses differ widely.", "The conductivity is a mean over directions, for the perfect lattice as it is at 0 K, whether or not that survives to this temperature.", "The force constants were fitted to the forces in 70 randomly displaced supercells, with Born charges found by perturbation theory with r²SCAN.", "The strongest bonds set the cubic forces' share, which says little of a loosely held atom.", "The carriers' medians are weighted by the heat that each mode carries, and that of the free path needn't be the product of the other two. These medians follow whichever modes still carry the heat, so more scattering can raise them.", "Branches are counted from the lowest at each wavevector.", "The phonons' mesh has 273 wavevectors, and a listed mode's share of the heat is that of all its equivalent wavevectors together. The modes nearest Γ also stand for the longer waves that the mesh misses, so their shares, and those of the lowest frequencies, depend on the mesh.", "Tunnelling between branches is in the conductivity, and is left out of the shares of the heat and of the medians.", "Wavevectors q are in the reciprocal axes of the conventional cell."], "caution": "Some of these results are doubtful; see the notes after them.", "values": {"conductivity_W_per_m_K": 1.2, "conductivity_by_axis_W_per_m_K": {"a": 0.9, "b": 1.6, "c": 1.1}, "isotopically_pure_conductivity_W_per_m_K": 1.2, "conductivity_in_100_nm_grains_W_per_m_K": 1.1, "conductivity_by_axis_within_one_100_nm_grain_W_per_m_K": {"a": 0.83, "b": 1.4, "c": 0.96}, "frequency_below_which_heat_is_carried_in_100_nm_grains_cm-1": {"50%": 65, "90%": 264}, "percent_of_heat_by_the_lowest_three_branches_in_100_nm_grains": 40, "lattice_thermal_diffusivity_mm2_per_s": 0.63, "isochoric_heat_capacity_MJ_per_m3_K": 1.87, "heat_carriers": {"median_free_path_nm": 6.1, "median_speed_km_per_s": 2.5, "median_lifetime_ps": 2.4, "percent_of_heat_capacity_that_carries_half_the_heat": 0.95}, "frequency_below_which_heat_is_carried_cm-1": {"50%": 60, "90%": 253}, "percent_of_heat_by_frequency_cm-1": {"0 to 50": 41, "50 to 100": 26, "100 to 150": 12, "150 to 200": 7, "200 to 250": 4, "250 to 300": 5, "300 to 350": 3, "over 350": 2}, "percent_of_heat_by_branch": {"1": 17, "2": 15, "3": 13, "4": 7, "5": 8, "6": 1, "7 to 60": 38}, "modes_that_carry_the_most_heat": [{"branch": 3, "at": "q = (0, 1/13, 0)", "equivalent_wavevectors": 2, "frequency_cm-1": 37, "speed_km_per_s": 5.5, "lifetime_ps": 10, "percent_of_heat": 4.5}, {"branch": 1, "at": "q = (0, 1/13, 0)", "equivalent_wavevectors": 2, "frequency_cm-1": 22, "speed_km_per_s": 3.3, "lifetime_ps": 21, "percent_of_heat": 3.3}, {"branch": 5, "at": "q = (0, 1/13, 1/3)", "equivalent_wavevectors": 4, "frequency_cm-1": 60, "speed_km_per_s": 4.7, "lifetime_ps": 4.7, "percent_of_heat": 3.1}, {"branch": 2, "at": "q = (0, 0, 1/3)", "equivalent_wavevectors": 2, "frequency_cm-1": 28, "speed_km_per_s": 3.3, "lifetime_ps": 12, "percent_of_heat": 2.6}, {"branch": 3, "at": "q = (1/7, 0, 0)", "equivalent_wavevectors": 2, "frequency_cm-1": 26, "speed_km_per_s": 4.4, "lifetime_ps": 11, "percent_of_heat": 2.5}, {"branch": 2, "at": "q = (1/7, 0, 1/3)", "equivalent_wavevectors": 4, "frequency_cm-1": 35, "speed_km_per_s": 3.2, "lifetime_ps": 6.9, "percent_of_heat": 2.2}, {"branch": 3, "at": "q = (1/7, 1/13, 0)", "equivalent_wavevectors": 4, "frequency_cm-1": 49, "speed_km_per_s": 4.9, "lifetime_ps": 3.6, "percent_of_heat": 2.1}, {"branch": 5, "at": "q = (1/7, 0, 1/3)", "equivalent_wavevectors": 4, "frequency_cm-1": 56, "speed_km_per_s": 3.8, "lifetime_ps": 4.7, "percent_of_heat": 2.0}], "heat_capacity_weighted_anharmonic_linewidth_percent_of_frequency": 4.8, "cubic_forces_at_classical_thermal_displacements_percent_of_harmonic": 23, "four_phonon_percent_of_heat_carrying_phonons_scattering": 13, "tunnelling_percent_of_conductivity": 30}, "structure": {"cell": {"a": 8.124, "b": 3.952, "c": 13.515}, "sites": [["La", "4c", 0.0825, 0.25, 0.1735], ["Sc", "4c", 0.3393, 0.25, 0.9457], ["S", "4c", 0.1924, 0.25, 0.7836], ["S", "4c", 0.3413, 0.25, 0.5149], ["S", "4c", 0.481, 0.25, 0.113]], "relaxed_in": "r²SCAN", "starting_structure": "a calculated one from the Alexandria database"}, "ground_state": {"method": "r²SCAN", "program": "dft", "energy_above_hull_meV_per_atom": 33, "magnetic_order": "none"}, "notes_on_the_results": {"notes": ["The conductivity would be 11% higher without four-phonon scattering, and unchanged in the relaxation-time approximation.", "Our own correction for the longest sound waves, which phono3py's mesh samples poorly, gives 10% of the conductivity.", "The grains' walls are taken to scatter every phonon. The conductivity in grains includes 0.35 W/(m K) of tunnelling, which was calculated again with the walls' scattering added to the modes' widths. The values by axis within one grain include tunnelling.", "Tunnelling isn't calculated again for the mean values without four-phonon scattering and with one isotope of each element, but is held at 0.35 W/(m K).", "By the fitted force constants, the lowest optical mode at Γ is 53 cm⁻¹, moving the atoms mostly along a, with 89% of its kinetic energy on La; and the lowest mode of the waves that double the cell, at q = (0, 0, 1/2), is 34 cm⁻¹, moving the atoms mostly along a, with 62% of its kinetic energy on La, 27% on S and 12% on Sc. Under 40 cm⁻¹ the fit can be off by tens of cm⁻¹, and can hide a weak instability. A mode can be low because its atoms are heavy, so these shares needn't show which atom is held most loosely.", "At 600 K its phonons are strongly damped. Heat then also shifts their frequencies, which is left out, and can change the value by a third or more.", "A separate calculation of its harmonic spectrum, by frozen waves, found no imaginary mode at its own wavevectors.", "The remaining notes are on the crystal's structure and ground state.", "The crystal lies 33 meV per atom above another structure of this formula, one from the Materials Project in space group Pnma too but with its atoms arranged differently.", "At its size, the gap in r²SCAN is typically 20 to 40% too narrow, by our tests, and can be under half the real one."]}, "run_times": {"this_property": ["Drawing of randomly displaced supercells: 2 s on 4 vCPUs (AMD EPYC).", "r²SCAN single point, 74 runs: from 14 s (100 atoms, 2 k-points) to 99 s (100 atoms, 12 k-points) on 16 vCPUs (Intel Xeon), summing to 46 min.", "r²SCAN DFPT permittivity and Born charges with their ground state (20 atoms, 84 k-points, further k-points of its own for the field's response): 3.2 min on 16 vCPUs (Intel Xeon).", "phono3py and FourPhonon, phonon Boltzmann transport with three-phonon scattering and randomly sampled four-phonon processes, after a fit of force constants to given forces (20 atoms, 273 three-phonon q-points): 4.6 min on 16 vCPUs (AMD EPYC).", "Together these used 14 vCPU-hours."]}}